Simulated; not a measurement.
{"formula": "Ba2AgZn3", "space_group": "Cm", "property": "Bader charges", "method": {"name": "r²SCAN, with Bader's analysis of the density", "program": "our DFT code", "known_error": "In our tests on over 100 crystals, our DFT code's and VASP's mean charges of an element differed by 0.01 e in the median, and by about 0.3 e at most, in perchlorates, where our DFT code's match a calculation with all the electrons."}, "notes": ["A Bader charge is not an oxidation state: in a salt it's usually smaller, and in an alloy it also counts how the atoms share the space.", "Our own script averages the atoms' charges, and gives any maximum of the density on a bond between two like atoms of a non-metal or metalloid to those atoms.", "Electrons between the atoms, as in an electride, count as an atom's unless the density has a maximum there."], "structure": {"cell": {"a": 11.175, "b": 5.014, "c": 8.028, "beta": 135.3}, "sites": [["Ba", "2a", 0, 0, 0], ["Ba", "2a", 0.1158, 0, 0.622], ["Ag", "2a", 0.3969, 0, 0.5781], ["Zn", "2a", 0.3976, 0, 0.2221], ["Zn", "2a", 0.7119, 0, 0.3881], ["Zn", "2a", 0.725, 0, 0.0613]], "relaxed_in": "r²SCAN", "starting_structure": "a calculated one from the Open Quantum Materials Database"}, "values": {"mean_charges_e": {"Ba": 1.13, "Ag": -0.78, "Zn": -0.49}, "mean_basin_volumes_Å3": {"Ba": 28.4, "Ag": 28.4, "Zn": 24.4}}, "ground_state": {"method": "r²SCAN", "program": "our DFT code", "energy_above_hull_meV_per_atom": 41, "magnetic_order": "none"}, "notes_on_the_results": {"notes": ["The remaining notes are on the crystal's structure and ground state.", "Another structure of this formula, one from Alexandria in space group Fmmm, lies 12 meV per atom below the crystal."]}, "run_times": {"this_property": ["Our DFT code, r²SCAN single point with Bader charges (6 atoms, 576 k-points): 52 s on 4 vCPUs (AMD EPYC)."]}}